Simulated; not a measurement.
{"material": "amorphous SiO₂/largely crystalline HfO₂ with an oxide layer of 50% Mg and 50% Sm", "family": "dipole layers between amorphous silica and largely crystalline hafnia", "design": {"dopant": "Mg", "codopant": "Sm", "share": 50}, "added_cations_1e14_per_cm2": {"Mg": 3.63, "Sm": 3.63}, "method": "Learned potentials made this structure. NEP89 quenched the two films, and PET-MAD relaxed them, and then, with every mass set to 25 u, melted the middle of the stack at 5000 K, held it at 3200 K for 4.5 ps, cooled it to 1400 K in 9 ps and then to 100 K, and relaxed it. r²SCAN in our DFT code at 500 eV (PAW, Γ point, dipole correction) then relaxed it for up to 12 steps, towards 0.12 eV/Å. Atoms tagged 0 stayed where the potentials put them, and those tagged 2 moved as one body. The undoped stacks' and crystalline oxides' values were calculated beforehand in our DFT code, with the same PAW files. A threshold shift is the vacuum step of a blank, which is the same stack with a layer of HfO₂, less this stack's. The learned potential is poor for open 4f shells, so it melted Y in place of Sm, and only the DFT relaxation tells the two apart. There Sm is trivalent, with its 4f electrons held in the core, so their levels are left out of the gap.", "check_against_measurements": "This method missed its check: for six elements, differences between mean shifts were 0.32 V off, where 0.25 was allowed and predicting no change gives 0.44. That supports a large change's direction, and not its size. The other quantities are unchecked. No measured shift was compared for Sm.", "limits": "There is no silicon channel, gate metal or fixed charge, and the layer was put at the interface by hand. The potentials have no explicit long-range electrostatics. PET-MAD's energies favour large dipoles more than r²SCAN's do, so it probably exaggerates differences between layers. The slab's free faces can set its gap. The melt's height is fixed by an assumed volume for each oxide, which the added thickness mostly repeats.", "note": "This is one small glass. Its step scatters from glass to glass by 0.6 to 1.2 V, depending on the layer, so only the mean of many is a prediction. A state's shares are as our DFT code divides it among the atoms, and another division would give other shares.", "caution": "Some of these results are doubtful; see the notes after them.", "zero_of_the_shifts": "The blank only adds HfO₂ to HfO₂, which should shift nothing, yet its vacuum step lies 0.26 ± 0.05 V from that of the stack with no layer, for an unknown cause. So the zero of these shifts is unsure by about that much, and those from the blank were mostly more negative than the measured ones.", "threshold_shift_of_all_cells_V": {"mean": -0.436, "standard_error": 0.072, "cells": 128, "mean_from_the_stack_with_no_layer": -0.172}, "r2SCAN": {"vacuum_step_hafnia_less_silica_eV": -2.146, "slab_gap_eV": 3.867, "highest_filled_state_shares": {"O": 0.94, "Si": 0.04, "Hf": 0.0, "Mg": 0.0, "Sm": 0.02}, "lowest_empty_state_shares": {"O": 0.39, "Si": 0.0, "Hf": 0.6, "Mg": 0.0, "Sm": 0.0}, "threshold_shift_V": 0.284, "largest_force_left_eV_per_angstrom": 0.107, "dopants": {"Mg": {"effective_coordination_number": 4.25, "oxygen_bond_angstrom": 2.034, "share_of_its_oxygens_on_Si": 0.31, "share_of_its_oxygens_on_Hf": 0.69}, "Sm": {"effective_coordination_number": 4.71, "oxygen_bond_angstrom": 2.303, "share_of_its_oxygens_on_Si": 0.69, "share_of_its_oxygens_on_Hf": 0.38}}, "Si_O_Si_bridges": 41, "oxygens_on_one_Si": 14, "O_O_bonds": 0}, "structure_from_the_learned_potentials": {"cell_angstrom": [10.5, 10.5, 29.0], "elements": "O O O O Si O Si O O O O O Si O O Si Si Si O Si Si O O O Si O Si O O Si O O O Si O O O O O Si Si O O Si O O O O O Si Si O O O O O O Si Si O Si O O O Si Si O O Si O O Si O Hf Hf O O O O O O O O O O O O Hf O O Hf Hf O O O Hf Hf O O Hf O Hf Hf O Hf Hf Hf Hf O O Hf O Hf O O O O O O O O O O Hf O O O O Hf Hf Hf Hf O O O O Hf O Hf O O Hf O O O Mg O O O Sm O Sm O O Mg O Sm Mg O Mg Sm O", "tags": "010011110010000101000110111100010010000011101100100010111111000110101101212112222211122112221222111211121121112222121111211121222112122222212111111111111111111111", "positions_angstrom": [[7.958, 3.794, 7.775], [6.183, 8.546, 10.168], [5.118, 6.359, 5.475], [9.864, 5.05, 6.224], [2.956, 9.541, 9.759], [3.348, 5.706, 11.749], [2.673, 4.278, 11.375], [5.6, 10.143, 12.213], [9.252, 0.925, 7.926], [0.346, 1.408, 5.793], [8.629, 6.72, 10.814], [6.62, 9.999, 7.788], [1.799, 3.466, 8.737], [5.679, 4.941, 7.563], [5.818, 0.955, 5.616], [0.094, 9.43, 16.156], [1.825, 1.175, 6.47], [6.073, 8.634, 11.782], [1.164, 7.209, 6.681], [4.845, 2.131, 6.166], [5.746, 4.946, 5.931], [6.591, 3.378, 9.833], [6.824, 2.07, 12.048], [1.703, 10.051, 6.476], [0.059, 3.244, 11.079], [7.546, 8.387, 12.404], [8.474, 7.032, 12.443], [1.012, 4.483, 11.589], [5.318, 7.782, 7.804], [0.31, 5.913, 7.255], [3.46, 8.271, 6.13], [4.457, 5.641, 14.282], [8.858, 8.914, 8.955], [5.643, 9.071, 8.738], [2.257, 0.471, 10.326], [2.117, 8.838, 8.555], [7.311, 4.863, 5.466], [4.976, 3.59, 5.414], [1.847, 2.175, 7.759], [2.095, 8.552, 6.956], [9.527, 7.503, 9.608], [1.288, 10.165, 12.573], [7.818, 0.948, 9.983], [9.296, 1.217, 6.296], [0.79, 0.372, 16.064], [2.949, 3.883, 9.789], [4.357, 10.012, 9.055], [9.771, 6.56, 8.281], [0.388, 7.816, 10.341], [6.4, 3.652, 8.247], [5.002, 7.804, 6.204], [8.697, 2.614, 5.72], [9.212, 9.104, 15.423], [8.28, 0.032, 5.747], [10.154, 0.095, 10.342], [7.583, 0.324, 13.951], [3.115, 8.622, 11.038], [8.965, 0.032, 9.24], [6.45, 0.837, 13.02], [9.898, 7.294, 13.213], [6.719, 10.214, 6.151], [3.318, 1.574, 5.893], [5.481, 2.404, 7.676], [3.234, 3.109, 12.284], [0.885, 0.496, 11.241], [8.514, 4.124, 6.278], [0.469, 2.985, 9.563], [6.064, 8.851, 5.527], [7.591, 2.407, 10.689], [7.799, 6.061, 13.619], [1.253, 4.799, 7.988], [3.968, 6.538, 13.013], [6.306, 2.42, 21.762], [8.784, 9.436, 19.401], [7.771, 2.417, 23.155], [7.483, 9.534, 17.722], [9.886, 4.196, 19.746], [1.053, 5.92, 21.765], [1.054, 9.424, 21.762], [1.056, 2.423, 21.772], [9.029, 9.433, 21.564], [3.818, 7.674, 23.521], [7.708, 0.598, 19.717], [6.128, 0.823, 16.292], [4.698, 2.38, 17.805], [6.624, 4.166, 23.584], [3.781, 9.434, 21.566], [1.031, 0.685, 18.292], [7.223, 2.653, 18.416], [3.816, 4.172, 23.532], [5.194, 7.668, 22.055], [7.776, 5.917, 23.154], [7.344, 5.477, 18.488], [1.379, 7.673, 23.574], [9.032, 2.421, 21.573], [5.188, 0.67, 22.054], [5.947, 4.19, 18.013], [5.882, 3.984, 15.956], [7.038, 7.093, 16.206], [10.438, 0.673, 22.057], [4.923, 0.694, 19.903], [6.261, 7.649, 18.07], [3.606, 9.399, 19.482], [6.629, 7.668, 23.58], [3.549, 5.952, 19.446], [6.201, 0.655, 18.322], [7.776, 9.422, 23.151], [3.409, 2.499, 19.441], [10.219, 0.613, 19.901], [2.057, 2.362, 17.823], [2.526, 5.92, 23.151], [6.303, 9.419, 21.765], [2.524, 2.421, 23.159], [9.063, 4.172, 23.528], [4.977, 7.603, 19.894], [1.372, 0.67, 23.583], [1.241, 4.373, 15.936], [9.965, 6.334, 17.692], [2.438, 7.658, 19.8], [2.384, 4.243, 19.57], [9.063, 0.67, 23.529], [2.439, 0.713, 19.757], [7.696, 7.736, 19.524], [8.971, 6.041, 19.417], [6.62, 0.67, 23.58], [10.224, 7.74, 19.901], [3.814, 0.673, 23.528], [1.375, 4.174, 23.586], [10.441, 7.673, 22.052], [8.939, 2.32, 19.402], [1.051, 7.71, 18.291], [10.44, 4.17, 22.06], [10.182, 9.42, 17.825], [9.03, 5.923, 21.568], [9.068, 7.674, 23.521], [3.783, 5.918, 21.568], [2.525, 9.425, 23.149], [3.781, 2.425, 21.573], [5.188, 4.166, 22.059], [2.177, 9.423, 18.01], [6.305, 5.916, 21.769], [4.904, 2.231, 15.667], [4.829, 6.016, 17.782], [5.177, 1.501, 13.812], [5.014, 9.338, 18.019], [6.29, 5.697, 14.882], [4.94, 4.166, 19.829], [5.162, 7.492, 12.501], [2.688, 7.251, 13.743], [2.541, 6.006, 15.639], [8.947, 3.239, 11.124], [9.146, 6.919, 15.407], [10.057, 2.155, 17.816], [0.654, 1.964, 11.934], [1.362, 2.391, 15.919], [3.018, 1.941, 15.05], [3.141, 1.19, 13.0], [7.532, 10.066, 15.674], [0.897, 7.977, 16.052], [1.014, 4.258, 18.025], [1.316, 7.988, 12.178], [2.186, 6.121, 17.805]]}, "structure_after_r2SCAN": {"cell_angstrom": [10.5, 10.5, 29.0], "elements": "O O O O Si O Si O O O O O Si O O Si Si Si O Si Si O O O Si O Si O O Si O O O Si O O O O O Si Si O O Si O O O O O Si Si O O O O O O Si Si O Si O O O Si Si O O Si O O Si O Hf Hf O O O O O O O O O O O O Hf O O Hf Hf O O O Hf Hf O O Hf O Hf Hf O Hf Hf Hf Hf O O Hf O Hf O O O O O O O O O O Hf O O O O Hf Hf Hf Hf O O O O Hf O Hf O O Hf O O O Mg O O O Sm O Sm O O Mg O Sm Mg O Mg Sm O", "tags": "010011110010000101000110111100010010000011101100100010111111000110101101212112222211122112221222111211121121112222121111211121222112122222212111111111111111111111", "positions_angstrom": [[7.958, 3.794, 7.775], [6.234, 8.527, 10.135], [5.118, 6.359, 5.475], [9.864, 5.05, 6.224], [2.951, 9.557, 9.749], [3.309, 5.716, 11.725], [2.689, 4.252, 11.363], [5.712, 10.091, 12.188], [9.252, 0.925, 7.926], [0.346, 1.408, 5.793], [8.64, 6.656, 10.742], [6.62, 9.999, 7.788], [1.799, 3.466, 8.737], [5.679, 4.941, 7.563], [5.818, 0.955, 5.616], [0.201, 9.266, 16.07], [1.825, 1.175, 6.47], [6.155, 8.575, 11.747], [1.164, 7.209, 6.681], [4.845, 2.131, 6.166], [5.746, 4.946, 5.931], [6.587, 3.398, 9.837], [6.878, 2.057, 12.031], [1.703, 10.051, 6.476], [0.072, 3.214, 11.093], [7.611, 8.289, 12.388], [8.494, 6.901, 12.372], [1.035, 4.446, 11.617], [5.318, 7.782, 7.804], [0.31, 5.913, 7.255], [3.46, 8.271, 6.13], [4.589, 5.453, 14.12], [8.858, 8.914, 8.955], [5.643, 9.071, 8.738], [2.215, 0.461, 10.331], [2.117, 8.838, 8.555], [7.311, 4.863, 5.466], [4.976, 3.59, 5.414], [1.847, 2.175, 7.759], [2.095, 8.552, 6.956], [9.525, 7.504, 9.586], [1.256, 10.095, 12.568], [7.793, 0.962, 9.945], [9.296, 1.217, 6.296], [0.9, 0.208, 15.988], [2.956, 3.895, 9.774], [4.357, 10.012, 9.055], [9.771, 6.56, 8.281], [0.387, 7.836, 10.306], [6.4, 3.652, 8.247], [5.002, 7.804, 6.204], [8.697, 2.614, 5.72], [9.318, 8.944, 15.342], [8.28, 0.032, 5.747], [10.108, 0.101, 10.356], [7.762, 0.279, 13.863], [3.19, 8.685, 11.048], [8.946, 0.031, 9.231], [6.593, 0.783, 12.971], [9.92, 7.122, 13.144], [6.719, 10.214, 6.151], [3.318, 1.574, 5.893], [5.481, 2.404, 7.676], [3.287, 3.086, 12.246], [0.84, 0.454, 11.265], [8.514, 4.124, 6.278], [0.491, 2.978, 9.579], [6.064, 8.851, 5.527], [7.606, 2.422, 10.659], [7.82, 5.876, 13.478], [1.253, 4.799, 7.988], [4.071, 6.464, 12.97], [6.427, 2.262, 21.668], [8.892, 9.284, 19.302], [7.892, 2.26, 23.06], [7.596, 9.368, 17.626], [9.99, 4.042, 19.656], [1.174, 5.762, 21.671], [1.174, 9.267, 21.668], [1.177, 2.265, 21.677], [9.15, 9.275, 21.47], [3.938, 7.516, 23.427], [7.825, 0.448, 19.615], [6.232, 0.657, 16.206], [4.821, 2.213, 17.745], [6.744, 4.008, 23.49], [3.901, 9.276, 21.471], [1.154, 0.525, 18.2], [7.352, 2.52, 18.319], [3.936, 4.014, 23.437], [5.314, 7.51, 21.961], [7.896, 5.759, 23.059], [7.405, 5.352, 18.426], [1.499, 7.515, 23.48], [9.152, 2.263, 21.478], [5.308, 0.512, 21.96], [6.047, 4.035, 17.928], [5.942, 3.828, 15.885], [7.088, 6.887, 16.124], [10.558, 0.515, 21.962], [5.046, 0.529, 19.815], [6.363, 7.485, 17.981], [3.72, 9.239, 19.386], [6.749, 7.51, 23.486], [3.634, 5.777, 19.368], [6.32, 0.502, 18.226], [7.897, 9.264, 23.056], [3.523, 2.325, 19.362], [10.337, 0.458, 19.808], [2.183, 2.196, 17.73], [2.646, 5.762, 23.056], [6.424, 9.262, 21.671], [2.645, 2.264, 23.065], [9.184, 4.014, 23.434], [5.088, 7.42, 19.793], [1.492, 0.512, 23.489], [1.293, 4.194, 15.879], [10.042, 6.184, 17.634], [2.548, 7.508, 19.722], [2.49, 4.048, 19.532], [9.183, 0.512, 23.435], [2.551, 0.548, 19.678], [7.798, 7.593, 19.438], [9.054, 5.893, 19.337], [6.741, 0.512, 23.486], [10.326, 7.582, 19.821], [3.934, 0.515, 23.433], [1.496, 4.016, 23.492], [10.561, 7.515, 21.958], [9.058, 2.165, 19.301], [1.15, 7.554, 18.223], [10.56, 4.012, 21.966], [10.291, 9.265, 17.739], [9.151, 5.765, 21.474], [9.188, 7.516, 23.427], [3.904, 5.76, 21.474], [2.645, 9.267, 23.055], [3.901, 2.267, 21.479], [5.308, 4.009, 21.965], [2.295, 9.259, 17.929], [6.425, 5.758, 21.675], [4.974, 2.072, 15.619], [4.856, 5.839, 17.656], [5.326, 1.415, 13.786], [5.123, 9.177, 17.93], [6.383, 5.489, 14.767], [5.052, 4.015, 19.743], [5.229, 7.427, 12.423], [2.884, 7.212, 13.798], [2.748, 5.794, 15.628], [8.962, 3.243, 11.109], [9.26, 6.674, 15.344], [10.175, 1.998, 17.722], [0.639, 1.929, 11.947], [1.434, 2.226, 15.809], [3.118, 1.791, 14.969], [3.292, 1.028, 12.821], [7.66, 9.943, 15.559], [1.012, 7.821, 15.999], [1.097, 4.055, 17.97], [1.385, 7.86, 12.183], [2.211, 5.902, 17.814]]}, "notes_on_the_results": {"known_limit": "Where our DFT code holds a lanthanide's 4f shell in the core, it uses pslibrary's PAW files with an added f projector. That projector was set by agreement with VASP, so a repeat in VASP isn't wholly independent. "}, "run_times": ["melt and quench of 2 cells with the learned potential PET-MAD, 64 runs (162 atoms): 2,073 to 5,385 s each on 4 vCPUs (AMD EPYC, Intel Xeon).", "r²SCAN relaxation in our DFT code, 128 runs (162 atoms): 126 to 837 s each on 16 vCPUs (AMD EPYC, Intel Xeon).", "HSE06 single point in our DFT code, 4 runs (162 atoms): 454 to 574 s each on 16 vCPUs (AMD EPYC)."]}